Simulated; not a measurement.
{"formula": "Ba3Cu3Sc4O12", "space_group": "I4/mcm", "property": "surface energy and band edges", "of": {"face": "(1 0 0)", "terminations": ["2 O, with Ba at 1.13 Å beneath it as cut", "2 O, with Cu at 0.13 Å beneath it as cut"]}, "method": {"name": "r²SCAN on a slab, with HSE06 for the band edges that are marked so", "program": "dft", "known_error": "Magnets with a gap are untested, and on ten faces of other crystals ionisation energies were on average 0.8 eV too low in r²SCAN and 0.4 eV off in HSE06, and up to 1.7 and 1.1 too low."}, "notes": ["The slab was started in the crystal's magnetic order, and no other was tried at the face.", "The band edges are the crystal's own, and leave out the face's states in the gap, which either side may hold.", "The moments are sizes, for each element's outermost atoms, however deep those lie. Each is within a sphere whose radius is about 0.4 of its atom's shortest bond, so a change in that bond at the face changes the value by that alone.", "The cut parts a slightly buckled plane of atoms, and a face that ends in the whole plane can have very different values.", "The slab's two sides differ, so its energy and stress are their means, and any pair of numbers is in the order of the terminations.", "The slab's atoms weren't shaken in DFT, so any distortion that orders the orbitals at the face may have been missed. In our tests with a U on six faces whose ions have a choice of orbitals, shaking lowered two surface energies, by 12 and 23%.", "The slab is bare and stoichiometric. A learned potential (PET-OMat) chose its cut and starting positions, from which r²SCAN relaxed it, with its middle held. A reconstruction may have been missed.", "The remaining notes are on the crystal's structure and ground state.", "r²SCAN can choose the wrong magnetic order, or give one to a crystal that really has none."], "caution": "Some of these results are doubtful; see the notes after them.", "structure": {"cell": {"a": 11.912, "c": 8.38}, "sites": [["Ba", "4c", 0, 0, 0], ["Ba", "8h", 0.223, 0.723, 0], ["Cu", "4b", 0, 0.5, 0.25], ["Cu", "8h", 0.3957, 0.8957, 0], ["Sc", "16j", 0.2416, 0, 0.25], ["O", "16i", 0.1277, 0.1277, 0.25], ["O", "16k", 0.0018, 0.264, 0], ["O", "16l", 0.1155, 0.6155, 0.2695]], "relaxed_in": "r²SCAN", "starting_structure": "a calculated one from the Materials Project", "slab": {"atoms": 132, "thickness_A": 17.9, "surface_cell": {"a": 8.38, "b": 11.91, "gamma": 90.0}}}, "values": {"mean_surface_energy_J_per_m2": 1.32, "ionisation_energy_eV": [4.75, 5.62], "electron_affinity_eV": [3.59, 4.45], "ionisation_energy_hse06_eV": [5.57, 6.98], "electron_affinity_hse06_eV": [2.6, 4.02], "filled_surface_states_above_valence_top_eV": 0.35, "empty_surface_states_below_conduction_bottom_eV": 0.36, "mean_tensile_surface_stress_averaged_over_directions_N_per_m": 1.6, "outer_atoms_move_out_from_slab_middle_A": [{"O": -0.31}, {"O": -0.06}], "moment_within_spheres_of_topmost_atoms_μB": [{"Cu": 0.02}, {"Cu": 0.53}], "their_moment_within_spheres_in_the_crystal_μB": [{"Cu": 0.6}, {"Cu": 0.6}]}, "ground_state": {"method": "r²SCAN", "program": "dft", "energy_above_hull_meV_per_atom": 0, "magnetic_order": "ferromagnetic", "kind_of_order_is_decided_in_this_method": false}, "notes_on_the_results": {"notes": ["The cut breaks 18.0 Ba–O (2.68 to 3.31 Å), 8.0 Sc–O (2.04 to 2.19 Å) and 2.0 Cu–O (1.99 Å) bonds per nm², besides 4.0 Ba–O (3.34 Å) contacts, for the two new faces together.", "Another cut of this face, which the learned potential puts about as low or lower, wasn't calculated to the end or failed a check.", "The remaining notes are on the crystal's structure and ground state.", "The magnetic order is undecided, since the lowest states are too close to rank with confidence.", "The gap depends on the order: in r²SCAN and on the same k-points, another state, with opposed spins and no net moment, has a gap that is 0.18 eV wider.", "Without a U, the gap in r²SCAN of a compound with moments on an open d shell can be several times too narrow."]}, "run_times": {"this_property": ["The learned potential PET-OMat, first guess at the structure, which DFT may not use (44 atoms): 12 s on 4 vCPUs (AMD EPYC).", "The learned potential PET-OMat, screening and relaxations of candidate slabs, 6 runs: from 8 s (at most 96 atoms) to 7.9 min (at most 200 atoms, 9 faces) on 16 vCPUs (AMD EPYC), summing to 16 min.", "r²SCAN single point, 28 runs (spin-polarised): from 13 s (44 atoms, 3×3×3 k-mesh) to 24 min (132 atoms, 35 k-points, cell with vacuum) on 16 vCPUs, summing to 3.2 h.", "r²SCAN single point, 3 runs (spin-polarised): from 8.7 min (44 atoms, 400 k-points) to 36 min (132 atoms, 36 k-points, cell with vacuum) on 32 vCPUs (Intel Xeon), summing to 75 min.", "r²SCAN relaxation in a fixed cell, 7 runs (spin-polarised, cell with vacuum): from 2.5 min (88 atoms, 4 k-points, 6 steps) to 38 min (132 atoms, 9 k-points, 9 steps) on 16 vCPUs (Intel Xeon), summing to 89 min.", "r²SCAN single point with band energies, 4 runs (spin-polarised): from 23 s (44 atoms, 3×3×3 k-mesh, bands at 1 k-point) to 20 min (132 atoms, 12 k-points, bands at 17 k-points, cell with vacuum) on 16 vCPUs (Intel Xeon), summing to 55 min.", "HSE06 single point with band energies (44 atoms, 3×3×3 k-mesh, bands at 1 k-point, spin-polarised): 46 s on 32 vCPUs (AMD EPYC).", "HSE06 single point, 3 runs (88 atoms, spin-polarised, cell with vacuum): from 10 min (4 k-points) to 27 min (6 k-points) on 16 vCPUs, summing to 56 min.", "Together these used 149 vCPU-hours.", "These runs were for 7 cuts of its faces together."]}}